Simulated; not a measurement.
{"material": "amorphous Ta₅₄Zr₃₃Bi₁₃ oxide", "family": "optical oxide films and glasses", "design": {"base": "Ta", "second": "Zr", "second_percent": 33, "third": "Bi", "third_percent": 13, "fourth": null, "fourth_percent": 0}, "nominal_atomic_percent": {"Bi": 4.06, "O": 68.8, "Ta": 16.85, "Zr": 10.3}, "method": "One cell of this glass, which learned potentials quenched from the melt and DFT then relaxed. One cell's values scatter about the glass's. Springs kept the hot anions from pairing. So fast a quench leaves more disorder than a real glass has, and the composition may really crystallise or unmix. VASP then calculated the cells in r²SCAN+rVV10 at one k-point, without spin. A cell counts as relaxed if no force is over 0.15 eV/Å. A learned potential proposes how the ions follow a strain or a field, and directions in which it slides are pinned. That can leave one cell's modulus a fifth too high. The moduli are Voigt's averages, an upper bound. Neighbours are counted within 1.32 times the cation's usual distance to its three nearest anions, and their means are over the cations. The mean bond length averages each kind of bond's median. The formation energy is from the elements' crystals and molecules, whose runs had their own cutoff and k-meshes, with no correction. The electrons' responses are plain r²SCAN's. The spectrum is of independent electrons on a finer mesh, with the empty bands raised by HSE06's shift. Tauc's line is fitted where α is 30,000 to 200,000 per cm, and no gap is given where it ends well below the cells' lowest transitions. The index is at 633 nm, from ε∞ in a finite field, with that spectrum's dispersion.", "check_against_measurements": {"summary": "Against measurements on dense films and bulk glasses of oxides and oxynitrides, this method's mean error, and its root-mean-square error in a change, were: density 1% low and 5% (45 cases); Young's modulus 18% low and 21% (29 cases); index 1% high and 3% (34 cases); dielectric constant κ 3% low and 37% (76 cases); Tauc gap 13% low and 23% (31 cases, and 1 with no value). Over amorphous materials of all sorts, they were 1% high and 2% for 50 bond lengths, and 1% high and 13% for 53 coordination numbers. No formation energy or thermal conductivity was compared.", "properties": {"density": {"bar": "met", "least_change_taken_as_resolved": "12%"}, "Young's modulus": {"bar": "missed, with an error in a change of 21% (23% among films), against a bar of 11% and 64% for predicting no change", "least_change_taken_as_resolved": "26%"}, "refractive index": {"bar": "missed, with an error in a change of 4.1% among films, against a bar of 3.5% and 19% for predicting no change", "least_change_taken_as_resolved": "7%"}, "dielectric constant κ": {"bar": "missed, with an error in a change of 37% (45% among films), against a bar of 15% and 90% for predicting no change", "least_change_taken_as_resolved": "57%"}, "Tauc gap": {"bar": "missed, with an error in a change of 23%, against a bar of 9% and 39% for predicting no change", "least_change_taken_as_resolved": "26%"}, "mean bond length": {"bar": "missed, with an error in a change of 2.7% among films, against a bar of 2% and 22% for predicting no change", "least_change_taken_as_resolved": "4%"}, "mean coordination number": {"bar": "missed, with an error in a change of 13% (15% among films), against a bar of 10% and 69% for predicting no change", "least_change_taken_as_resolved": "17%"}}}, "known_limit": "In the comparison with measurements, five of nine films with much La or Zr had a calculated κ of 1.6 to 1.8 times the measured one, though two of LaLuO₃ had a third too little. So a rise in κ that comes from adding either may not be real.", "atoms_in_the_cell": {"Bi": 4, "O": 66, "Ta": 16, "Zr": 10}, "density_g_per_cm3": 7.37, "youngs_modulus_gpa": 115.035, "mean_coordination": 6.0, "mean_bond_length_angstrom": 2.086, "formation_energy_ev_per_atom": -3.082, "static_dielectric_constant": 21.253, "refractive_index": 2.186, "tauc_gap_ev": 4.711, "bulk_modulus_gpa": 92.825, "shear_modulus_gpa": 44.468, "electronic_dielectric_constant": 4.581, "hse06_gap_between_levels_at_gamma_ev": 4.738, "failures": [], "structure_from_the_learned_potential": {"cubic_cell_side_angstrom": 10.939, "positions_angstrom": {"Bi": [[3.268, 3.332, 6.394], [9.92, 5.583, 7.305], [10.563, 9.97, 0.164], [4.217, 8.309, 3.0]], "O": [[7.642, 9.304, 4.955], [8.86, 6.333, 9.079], [9.2, 4.427, 4.264], [9.929, 1.078, 10.591], [5.525, 1.571, 10.375], [2.75, 4.435, 1.862], [6.767, 0.813, 1.784], [7.698, 1.706, 7.285], [5.125, 10.455, 3.725], [10.167, 10.097, 5.788], [9.489, 4.651, 0.608], [1.278, 8.87, 6.336], [4.159, 9.2, 1.114], [3.285, 7.953, 8.011], [5.184, 5.584, 2.304], [6.855, 3.497, 5.345], [1.76, 0.789, 5.348], [2.966, 1.137, 0.167], [1.95, 5.255, 7.723], [7.304, 6.919, 10.884], [6.503, 10.134, 7.327], [1.183, 5.589, 10.581], [0.192, 0.129, 3.364], [6.822, 6.953, 7.692], [4.599, 2.842, 1.586], [8.04, 2.707, 10.735], [0.171, 7.302, 7.793], [0.408, 5.629, 2.632], [0.714, 2.572, 2.378], [4.064, 6.546, 10.76], [8.976, 6.759, 5.788], [3.003, 6.723, 5.307], [2.401, 2.249, 8.479], [2.781, 1.408, 3.041], [8.487, 6.776, 2.7], [0.643, 6.053, 5.357], [5.702, 8.609, 9.332], [3.971, 4.448, 4.403], [9.619, 0.23, 7.94], [10.251, 7.625, 0.917], [5.026, 4.52, 7.004], [5.011, 2.079, 7.928], [6.583, 8.618, 2.209], [6.424, 6.151, 4.596], [2.594, 9.614, 3.938], [10.006, 2.109, 5.11], [1.794, 8.262, 0.092], [3.848, 10.566, 6.354], [9.089, 2.135, 2.499], [7.622, 3.967, 8.456], [10.916, 8.211, 3.707], [1.553, 3.551, 4.691], [0.492, 9.75, 9.119], [1.083, 2.874, 0.114], [8.602, 9.096, 10.426], [10.465, 3.355, 8.861], [3.433, 3.717, 10.342], [6.88, 3.416, 2.801], [5.129, 8.254, 5.964], [8.84, 9.714, 2.088], [7.702, 0.922, 4.63], [4.487, 1.954, 5.194], [6.105, 4.381, 0.107], [2.461, 6.995, 2.414], [3.823, 10.433, 9.079], [8.75, 8.757, 7.719]], "Ta": [[0.696, 1.885, 4.209], [6.364, 3.246, 7.237], [5.733, 4.642, 3.844], [0.721, 9.661, 4.484], [1.001, 6.794, 1.027], [4.319, 4.933, 0.648], [6.353, 2.354, 0.908], [4.781, 9.356, 7.39], [3.846, 1.35, 9.415], [2.042, 7.012, 6.863], [8.2, 8.045, 1.39], [8.392, 2.755, 4.113], [3.684, 0.414, 4.557], [10.622, 9.262, 7.556], [2.557, 2.504, 1.459], [7.523, 7.945, 9.152]], "Zr": [[3.703, 8.542, 10.337], [7.072, 7.568, 5.828], [10.101, 2.778, 0.892], [9.079, 1.931, 8.893], [1.514, 3.946, 9.381], [8.179, 10.83, 6.396], [7.995, 4.931, 10.339], [9.959, 6.299, 3.99], [7.208, 10.355, 3.187], [2.108, 5.451, 3.882]]}}, "structure_relaxed_by_dft": {"cubic_cell_side_angstrom": 10.869, "positions_angstrom": {"Bi": [[3.245, 3.302, 6.356], [9.842, 5.576, 7.275], [10.521, 9.905, 0.228], [4.237, 8.244, 3.048]], "O": [[7.62, 9.213, 4.926], [8.775, 6.381, 8.984], [9.233, 4.357, 4.176], [9.874, 1.102, 10.529], [5.457, 1.555, 10.299], [2.69, 4.442, 1.807], [6.7, 0.79, 1.743], [7.527, 1.553, 7.324], [5.134, 10.382, 3.722], [10.156, 10.04, 5.725], [9.391, 4.668, 0.582], [1.343, 8.821, 6.27], [4.122, 9.206, 1.173], [3.281, 7.877, 7.928], [5.128, 5.547, 2.273], [6.899, 3.483, 5.302], [1.807, 0.807, 5.379], [2.907, 1.101, 0.211], [1.966, 5.171, 7.63], [7.196, 6.94, 10.743], [6.649, 9.703, 7.499], [1.169, 5.596, 10.461], [0.248, 0.134, 3.321], [6.708, 6.904, 7.647], [4.56, 2.861, 1.603], [7.981, 2.712, 10.661], [0.236, 7.257, 7.748], [0.37, 5.572, 2.583], [0.708, 2.572, 2.39], [3.95, 6.546, 10.7], [8.862, 6.667, 5.712], [3.049, 6.666, 5.222], [2.27, 2.189, 8.439], [2.785, 1.447, 3.107], [8.38, 6.688, 2.635], [0.654, 6.082, 5.317], [5.535, 8.539, 9.334], [3.894, 4.359, 4.339], [9.619, 0.236, 7.867], [10.131, 7.573, 0.872], [5.025, 4.498, 6.912], [4.881, 2.101, 7.887], [6.528, 8.561, 2.22], [6.324, 6.079, 4.55], [2.643, 9.574, 3.956], [9.943, 2.052, 5.146], [1.707, 8.3, 0.195], [3.987, 10.581, 6.402], [9.047, 2.025, 2.483], [7.592, 3.926, 8.341], [0.001, 8.15, 3.61], [1.484, 3.563, 4.705], [0.571, 9.722, 9.103], [1.067, 2.896, 0.136], [8.517, 9.097, 10.323], [10.354, 3.377, 8.828], [3.42, 3.653, 10.233], [6.864, 3.375, 2.756], [5.049, 8.261, 5.857], [8.79, 9.653, 2.033], [7.665, 0.889, 4.642], [4.621, 1.98, 5.155], [6.047, 4.373, 0.072], [2.43, 6.965, 2.411], [3.741, 10.363, 9.021], [8.831, 8.657, 7.615]], "Ta": [[0.715, 1.872, 4.226], [6.32, 3.181, 7.15], [5.668, 4.555, 3.788], [0.756, 9.581, 4.432], [0.962, 6.742, 1.029], [4.259, 4.918, 0.609], [6.309, 2.348, 0.88], [4.736, 9.205, 7.416], [3.754, 1.358, 9.357], [2.038, 6.922, 6.762], [8.101, 7.976, 1.326], [8.375, 2.702, 4.087], [3.74, 0.437, 4.59], [10.661, 9.237, 7.52], [2.534, 2.483, 1.483], [7.426, 8.054, 9.0]], "Zr": [[3.612, 8.574, 10.346], [6.964, 7.496, 5.783], [10.024, 2.796, 0.902], [9.006, 1.9, 8.846], [1.47, 3.919, 9.305], [8.174, 10.675, 6.376], [7.912, 4.961, 10.22], [9.85, 6.273, 3.929], [7.207, 10.309, 3.155], [2.095, 5.423, 3.826]]}}, "run_times": ["melt and quench on the learned potential PET-MAD-S 1.6 (with VASP's single points, to correct its pressure), 6 runs (96 to 103 atoms): 3,167 to 8,136 s each on 4 vCPUs (AMD EPYC, Intel Xeon).", "r²SCAN+rVV10 relaxation in VASP, 6 runs (96 to 103 atoms): 500 to 2,788 s each on 16 vCPUs (AMD EPYC, Intel Xeon).", "r²SCAN response to a field in VASP, 4 runs (96 to 103 atoms): 1,468 to 2,525 s each on 16 vCPUs (AMD EPYC).", "r²SCAN response to a field in VASP (again, by damped steps, as the Born charges had missed their sum rule), 3 runs (96 atoms): 2,017 to 5,275 s each on 16 vCPUs (AMD EPYC, Intel Xeon).", "r²SCAN+rVV10 force constants in VASP, 4 runs (96 to 103 atoms): 464 to 746 s each on 16 vCPUs (AMD EPYC, Intel Xeon).", "r²SCAN+rVV10 elastic constants in VASP, 6 runs (96 to 103 atoms): 983 to 1,824 s each on 16 vCPUs (AMD EPYC, Intel Xeon).", "HSE06 levels in VASP, 4 runs (96 to 103 atoms): 236 to 358 s each on 16 vCPUs (AMD EPYC, Intel Xeon).", "r²SCAN optical spectrum in VASP, 4 runs (96 to 103 atoms): 523 to 936 s each on 16 vCPUs (AMD EPYC)."]}